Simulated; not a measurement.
{"material": "LaSi₂ on c-BN(110)", "family": "contacts to nitride semiconductors", "design": {"semiconductor": "c-BN", "face": "(110)", "contact": "LaSi2"}, "name": "LaSi₂ on c-BN(110)", "semiconductor": "c-BN", "semiconductor_face": "(110)", "contact": "LaSi2", "contact_structure": "ThSi₂ type", "contact_space_group": "I4_1/amd", "spin": "none, so any magnetic order is left out", "terminating_element": null, "segregated_element": null, "method": "Periodic cells of alternating semiconductor and contact, each with two interfaces and its own orientation of the contact, which takes the strain. The learned potential PET-MAD chose each cell's endings and arrangement. Our DFT code then relaxed all but the semiconductor's middle in r²SCAN (PAW, 480 eV). A barrier joins r²SCAN's Fermi level to the bulk's HSE06 band edges through the electrostatic potential in that middle, with spin–orbit coupling in the valence edge. It and the interface energy are means of the cell's two interfaces. The interface energy is against the bulk semiconductor and the strained contact, whose strain energy is the learned potential's, at the chemical potentials given, which are in the middle of any range that is left free, and against the pure element for any added atoms. That with no reservoir has each cell at the potentials that favour it least, of those that the two crystals allow. A relaxation has settled once its forces are under 0.12 eV/Å and the next step promises under 0.03 eV, or once they are under 0.35 eV/Å and two steps have gained under 0.03 eV.", "check_against_measurements": {"summary": "This method failed its comparison with measurements on such contacts. Against published electron barriers of 13 contacts on GaN and AlN, it was 1.16 eV off (root mean square), though studies of n-type and p-type layers differ by more than that among themselves. Within one study, the difference between two contacts was 1.00 eV off, which is worse than the 0.42 eV of predicting none. AlGaN₂, BN, most compounds and interface energies are unchecked. That comparison came before the search was made to favour stoichiometric faces, and a rerun of most of its cases was still worse than predicting none. The calculated gaps of GaN and AlN are 3.15 and 5.61 eV, against a measured 3.43 (Liu et al., MRS Proceedings) and 6.02 (Physical Review B 82, 075208, 2010). So these values are this method's, and aren't known to be a real contact's.", "properties": {}}, "notes": ["with one cell, the barrier is that of the arrangement found, and another search could give a different one", "every interface is clean and at 0 K; the search lets the outer 3 to 4 Å of each crystal mix, which for a reactive metal can take up most or all of the contact, as that may be only 11 Å thick", "the search is short and can miss the lowest arrangement, and the barriers have no image lowering or band bending", "the k-mesh is shifted to leave out the zone's centre, so states at a band's very edge aren't sampled; a negative barrier means that the Fermi level lies in the band, and its size is rough", "VASP supplied the band edges' small steps from the k-mesh to the true extrema, and the spin–orbit shift", "in choosing the cells, any more or less N than a stoichiometric face has was priced at whichever end of the semiconductor's range of chemical potentials favours it least"], "electron_barrier_eV": 1.95, "hole_barrier_eV": 3.83, "hse06_band_gap_eV": 5.78, "interface_energy_J_per_m2": 2.81, "interface_energy_with_no_reservoir_J_per_m2": 3.27, "values_are": "means over the cells", "cells_without_a_result": 0, "barrier_standard_error_eV": 0.27, "barrier_standard_error_is": "from the 0.27 eV by which such a contact's cells usually scatter", "chemical_potentials_against_the_elements_eV": {"B": -1.32, "N": -1.32, "La": -1.06, "Si": -0.53}, "cells": [{"contact_face": "(001)", "contact_strains_percent": [1.1, -4.7], "area_angstrom2": 55.4, "formula": "B96La18N96Si30", "electron_barrier_eV": 1.95, "hole_barrier_eV": 3.83, "interface_energy_J_per_m2": 2.81, "k_mesh": [6, 2, 1], "largest_force_eV_per_angstrom": 0.258, "relaxation_settled": true, "thickest_mixed_layer_angstrom": 0.0, "contact_atoms": 48, "contact_atoms_over_3.6_angstrom_from_the_semiconductors": 42, "structure_from_the_learned_potential": {"lattice_angstrom": [[2.555, 3.613, 0.0], [-10.22, 7.227, 0.0], [-2.989, 3.01, 41.425]], "species": ["Si", "Si", "Si", "Si", "Si", "Si", "La", "La", "La", "N", "N", "N", "N", "N", "N", "B", "B", "B", "B", "B", "B", "N", "N", "N", "N", "N", "N", "B", "B", "B", "B", "B", "B", "N", "N", "N", "N", "N", "N", "B", "B", "B", "B", "B", "B", "N", "B", "N", "N", "N", "B", "N", "B", "B", "B", "N", "B", "N", "N", "N", "N", "N", "N", "B", "B", "B", "B", "B", "B", "N", "N", "N", "N", "N", "N", "B", "B", "B", "B", "B", "B", "N", "N", "N", "N", "N", "N", "B", "B", "B", "B", "B", "B", "N", "N", "N", "N", "N", "N", "B", "B", "B", "B", "B", "B", "N", "N", "N", "N", "N", "N", "B", "B", "B", "B", "B", "B", "N", "N", "N", "N", "N", "N", "B", "B", "B", "B", "B", "B", "N", "N", "N", "N", "N", "N", "B", "B", "B", "B", "B", "B", "B", "B", "B", "B", "B", "B", "N", "N", "N", "N", "N", "N", "B", "B", "B", "B", "N", "B", "B", "N", "N", "N", "N", "N", "B", "B", "B", "B", "B", "B", "N", "N", "N", "N", "N", "N", "B", "B", "B", "B", "B", "B", "N", "N", "N", "N", "N", "N", "B", "B", "B", "B", "B", "B", "N", "N", "N", "N", "N", "N", "La", "La", "La", "Si", "Si", "Si", "Si", "Si", "Si", "La", "La", "La", "Si", "Si", "Si", "Si", "Si", "Si", "La", "La", "La", "Si", "Si", "Si", "Si", "Si", "Si", "La", "La", "La", "Si", "Si", "Si", "Si", "Si", "Si", "La", "La", "La"], "cartesian_positions_angstrom": [[-5.659, 3.778, -14.343], [-2.276, 1.311, -14.338], [-9.121, 6.13, -14.254], [-3.955, 2.536, -13.136], [-7.369, 4.946, -13.046], [-0.615, 0.134, -13.026], [-4.339, 5.625, -12.139], [-7.825, 7.865, -12.032], [-1.046, 3.122, -12.058], [-2.545, 2.603, -9.621], [-0.022, 2.591, -9.614], [-7.668, 9.816, -9.614], [-7.672, 6.245, -9.608], [-5.109, 6.194, -9.604], [-2.57, 6.212, -9.602], [-1.281, 5.565, -9.363], [1.272, 1.933, -9.355], [-6.402, 5.556, -9.344], [-6.389, 9.172, -9.343], [-1.29, 1.916, -9.321], [-3.828, 5.535, -9.316], [-3.844, 8.074, -8.332], [-1.285, 4.471, -8.341], [1.267, 4.439, -8.334], [-6.382, 8.074, -8.334], [-8.954, 8.074, -8.327], [-3.837, 4.45, -8.319], [-2.563, 7.195, -8.306], [-7.67, 10.804, -8.301], [-0.016, 3.585, -8.297], [-2.557, 3.583, -8.295], [-5.116, 7.198, -8.301], [-7.669, 7.203, -8.295], [-5.118, 6.296, -7.029], [-0.01, 2.689, -7.024], [-7.674, 9.909, -7.027], [-2.561, 6.298, -7.028], [-2.554, 2.684, -7.021], [-7.671, 6.301, -7.02], [-1.279, 5.406, -6.978], [1.269, 1.79, -6.978], [-3.839, 5.403, -6.971], [-1.282, 1.782, -6.974], [-6.393, 5.404, -6.973], [-6.397, 9.013, -6.98], [-6.395, 4.502, -5.744], [-5.117, 7.223, -5.73], [-3.835, 4.501, -5.743], [-1.28, 0.881, -5.745], [-8.949, 8.116, -5.747], [0.0, -0.01, -5.727], [-1.279, 4.501, -5.749], [-2.556, 3.607, -5.722], [-5.117, 3.608, -5.725], [-7.671, 7.221, -5.721], [-6.396, 8.118, -5.743], [-0.005, 3.607, -5.72], [-5.116, 6.316, -4.474], [-7.664, 9.931, -4.472], [-7.667, 6.316, -4.469], [-2.556, 6.317, -4.469], [-2.558, 2.699, -4.471], [-0.006, 2.703, -4.47], [-6.392, 5.417, -4.457], [-1.279, 1.801, -4.455], [1.276, 1.809, -4.457], [-3.834, 5.419, -4.454], [-6.387, 9.031, -4.453], [-1.281, 5.416, -4.458], [-6.387, 8.13, -3.194], [-3.832, 4.517, -3.194], [-6.387, 4.517, -3.194], [-1.278, 4.517, -3.194], [-8.942, 8.13, -3.194], [-1.278, 0.903, -3.194], [-7.665, 7.227, -3.194], [-5.11, 3.613, -3.194], [-5.11, 7.227, -3.194], [-2.555, 3.613, -3.194], [-10.22, 7.227, -3.194], [0.0, 3.613, -3.194], [-7.665, 6.323, -1.916], [-2.555, 6.323, -1.916], [-5.11, 6.323, -1.916], [-2.555, 2.71, -1.916], [-7.665, 9.936, -1.916], [0.0, 2.71, -1.916], [-6.387, 9.033, -1.916], [-3.832, 5.42, -1.916], [-6.387, 5.42, -1.916], [-1.278, 5.42, -1.916], [1.278, 1.807, -1.916], [-1.278, 1.807, -1.916], [-6.387, 8.13, -0.639], [-3.832, 4.517, -0.639], [-6.387, 4.517, -0.639], [-1.278, 4.517, -0.639], [-8.942, 8.13, -0.639], [-1.278, 0.903, -0.639], [-7.665, 7.227, -0.639], [-5.11, 3.613, -0.639], [-5.11, 7.227, -0.639], [-2.555, 3.613, -0.639], [0.0, 0.0, -0.639], [0.0, 3.613, -0.639], [-7.665, 6.323, 0.639], [-2.555, 6.323, 0.639], [-5.11, 6.323, 0.639], [-2.555, 2.71, 0.639], [-7.665, 9.936, 0.639], [0.0, 2.71, 0.639], [-6.387, 9.033, 0.639], [-3.832, 5.42, 0.639], [-6.387, 5.42, 0.639], [-1.278, 5.42, 0.639], [-8.942, 9.033, 0.639], [-1.278, 1.807, 0.639], [-6.387, 8.13, 1.916], [-3.832, 4.517, 1.916], [-6.387, 4.517, 1.916], [-1.278, 4.517, 1.916], [-8.942, 8.13, 1.916], [-1.278, 0.903, 1.916], [-7.665, 7.227, 1.916], [-5.11, 3.613, 1.916], [-5.11, 7.227, 1.916], [-2.555, 3.613, 1.916], [-10.22, 7.227, 1.916], [0.0, 3.613, 1.916], [-7.665, 6.323, 3.194], [-2.555, 6.323, 3.194], [-5.11, 6.323, 3.194], [-2.555, 2.71, 3.194], [-7.665, 9.936, 3.194], [0.0, 2.71, 3.194], [-6.387, 9.033, 3.194], [-3.832, 5.42, 3.194], [-6.387, 5.42, 3.194], [-1.278, 5.42, 3.194], [1.278, 1.807, 3.194], [-1.278, 1.807, 3.194], [-5.108, 7.231, 4.456], [-2.558, 3.612, 4.457], [-5.112, 3.61, 4.458], [-0.003, 3.613, 4.456], [-7.665, 7.226, 4.457], [0.003, -0.003, 4.456], [-6.384, 4.515, 4.471], [-1.282, 4.513, 4.472], [-3.836, 4.509, 4.468], [-8.942, 8.124, 4.468], [-6.39, 8.125, 4.47], [-1.277, 0.894, 4.47], [-1.282, 5.414, 5.727], [1.279, 1.806, 5.72], [-6.39, 9.03, 5.723], [-6.385, 5.418, 5.724], [-5.112, 6.312, 5.741], [-3.836, 5.418, 5.718], [-1.28, 1.798, 5.725], [-2.558, 2.692, 5.745], [-2.558, 6.31, 5.749], [-0.004, 2.696, 5.747], [-7.664, 9.925, 5.744], [-7.666, 6.305, 5.744], [-5.11, 7.216, 6.963], [0.0, -0.02, 6.981], [-2.556, 3.593, 6.972], [-7.667, 7.213, 6.974], [-5.114, 3.602, 6.98], [-0.007, 3.596, 6.981], [-8.944, 8.113, 7.019], [-1.285, 4.496, 7.028], [1.276, 4.488, 7.026], [-3.831, 4.493, 7.018], [-6.392, 4.499, 7.022], [-6.39, 8.109, 7.023], [1.273, 1.788, 8.295], [-1.292, 5.396, 8.298], [-3.826, 5.398, 8.289], [-6.387, 9.011, 8.3], [-6.391, 5.405, 8.298], [-1.279, 1.772, 8.302], [-5.103, 6.264, 8.312], [-7.658, 9.879, 8.333], [-0.011, 2.657, 8.331], [-2.562, 2.633, 8.327], [-2.558, 6.278, 8.336], [-7.676, 6.269, 8.33], [-5.098, 7.35, 9.311], [-2.562, 3.728, 9.31], [0.0, 0.141, 9.337], [-7.674, 7.368, 9.333], [-0.003, 3.738, 9.359], [-5.112, 3.766, 9.349], [-3.841, 8.033, 9.592], [-6.382, 8.003, 9.599], [-8.946, 8.052, 9.604], [-1.293, 4.397, 9.609], [-3.818, 4.413, 9.608], [1.276, 4.393, 9.61], [-2.328, 4.922, 12.062], [1.114, 2.426, 12.038], [-5.626, 7.417, 12.15], [-1.895, 1.93, 13.025], [-8.653, 6.738, 13.05], [-5.239, 4.332, 13.136], [-0.18, 0.696, 14.261], [-3.553, 3.107, 14.338], [-6.939, 5.57, 14.349], [-7.396, 8.558, 15.45], [-3.97, 6.146, 15.503], [-0.571, 3.716, 15.442], [-0.151, 0.73, 16.654], [-6.976, 5.549, 16.709], [-3.54, 3.126, 16.697], [1.133, 2.533, 17.753], [-5.692, 7.353, 17.777], [-2.255, 4.928, 17.769], [-1.84, 1.924, 18.981], [-8.677, 6.758, 18.981], [-5.253, 4.337, 18.985], [1.126, 2.537, 20.117], [-5.685, 7.355, 20.128], [-2.268, 4.938, 20.122], [-0.571, 3.737, 21.316], [-7.393, 8.562, 21.307], [-3.975, 6.143, 21.305], [-0.162, 0.738, 22.454], [-6.96, 5.545, 22.449], [-3.544, 3.13, 22.454], [-0.577, 3.746, 23.679], [-7.402, 8.566, 23.657], [-3.964, 6.141, 23.658], [-1.854, 1.941, 24.777], [-8.679, 6.759, 24.723], [-5.243, 4.337, 24.731], [-2.281, 4.929, 25.987], [1.114, 2.547, 25.982], [-5.679, 7.358, 25.927]]}, "structure_relaxed_in_r2scan": {"lattice_angstrom": [[2.555, 3.613, 0.0], [-10.22, 7.227, 0.0], [-3.04, 3.025, 41.105]], "species": ["Si", "Si", "Si", "Si", "Si", "Si", "La", "La", "La", "N", "N", "N", "N", "N", "N", "B", "B", "B", "B", "B", "B", "N", "N", "N", "N", "N", "N", "B", "B", "B", "B", "B", "B", "N", "N", "N", "N", "N", "N", "B", "B", "B", "B", "B", "B", "N", "B", "N", "N", "N", "B", "N", "B", "B", "B", "N", "B", "N", "N", "N", "N", "N", "N", "B", "B", "B", "B", "B", "B", "N", "N", "N", "N", "N", "N", "B", "B", "B", "B", "B", "B", "N", "N", "N", "N", "N", "N", "B", "B", "B", "B", "B", "B", "N", "N", "N", "N", "N", "N", "B", "B", "B", "B", "B", "B", "N", "N", "N", "N", "N", "N", "B", "B", "B", "B", "B", "B", "N", "N", "N", "N", "N", "N", "B", "B", "B", "B", "B", "B", "N", "N", "N", "N", "N", "N", "B", "B", "B", "B", "B", "B", "B", "B", "B", "B", "B", "B", "N", "N", "N", "N", "N", "N", "B", "B", "B", "B", "N", "B", "B", "N", "N", "N", "N", "N", "B", "B", "B", "B", "B", "B", "N", "N", "N", "N", "N", "N", "B", "B", "B", "B", "B", "B", "N", "N", "N", "N", "N", "N", "B", "B", "B", "B", "B", "B", "N", "N", "N", "N", "N", "N", "La", "La", "La", "Si", "Si", "Si", "Si", "Si", "Si", "La", "La", "La", "Si", "Si", "Si", "Si", "Si", "Si", "La", "La", "La", "Si", "Si", "Si", "Si", "Si", "Si", "La", "La", "La", "Si", "Si", "Si", "Si", "Si", "Si", "La", "La", "La"], "cartesian_positions_angstrom": [[-5.571, 3.69, -14.231], [-2.144, 1.261, -14.274], [-8.974, 6.082, -14.2], [-3.833, 2.45, -13.079], [-7.292, 4.871, -12.979], [-0.471, 0.088, -13.026], [-4.257, 5.507, -12.036], [-7.769, 7.855, -11.814], [-0.866, 3.07, -12.022], [-2.546, 2.676, -9.589], [-0.044, 2.684, -9.577], [-7.661, 9.858, -9.608], [-7.655, 6.322, -9.584], [-5.112, 6.276, -9.584], [-2.561, 6.292, -9.583], [-1.286, 5.642, -9.358], [1.261, 1.92, -9.525], [-6.394, 5.623, -9.375], [-6.383, 9.223, -9.406], [-1.289, 1.988, -9.312], [-3.83, 5.585, -9.354], [-3.84, 8.138, -8.331], [-1.284, 4.534, -8.318], [1.274, 4.495, -8.32], [-6.381, 8.14, -8.319], [-8.956, 8.126, -8.325], [-3.834, 4.512, -8.296], [-2.563, 7.246, -8.334], [-7.655, 10.824, -8.37], [-0.011, 3.623, -8.336], [-2.557, 3.64, -8.325], [-5.116, 7.248, -8.34], [-7.671, 7.259, -8.332], [-5.112, 6.331, -7.025], [-0.008, 2.713, -7.026], [-7.669, 9.932, -7.035], [-2.561, 6.336, -7.015], [-2.553, 2.719, -7.019], [-7.667, 6.335, -7.025], [-1.282, 5.444, -7.0], [1.272, 1.805, -7.035], [-3.837, 5.434, -7.0], [-1.277, 1.811, -6.998], [-6.394, 5.44, -7.008], [-6.388, 9.046, -7.012], [-6.393, 4.524, -5.746], [-5.115, 7.231, -5.75], [-3.836, 4.522, -5.74], [-1.28, 0.902, -5.744], [-8.951, 8.129, -5.749], [-0.002, -0.008, -5.757], [-1.282, 4.521, -5.746], [-2.559, 3.617, -5.742], [-5.116, 3.621, -5.744], [-7.671, 7.23, -5.752], [-6.39, 8.132, -5.745], [-0.003, 3.612, -5.75], [-5.108, 6.326, -4.471], [-7.666, 9.934, -4.471], [-7.671, 6.328, -4.47], [-2.557, 6.328, -4.469], [-2.554, 2.709, -4.468], [-0.0, 2.71, -4.471], [-6.392, 5.428, -4.466], [-1.276, 1.808, -4.465], [1.277, 1.806, -4.473], [-3.832, 5.423, -4.464], [-6.389, 9.033, -4.469], [-1.28, 5.424, -4.465], [-6.387, 8.13, -3.194], [-3.832, 4.517, -3.194], [-6.387, 4.517, -3.194], [-1.278, 4.517, -3.194], [-8.942, 8.13, -3.194], [-1.278, 0.903, -3.194], [-7.665, 7.227, -3.194], [-5.11, 3.613, -3.194], [-5.11, 7.227, -3.194], [-2.555, 3.613, -3.194], [-10.22, 7.227, -3.194], [0.0, 3.613, -3.194], [-7.665, 6.323, -1.916], [-2.555, 6.323, -1.916], [-5.11, 6.323, -1.916], [-2.555, 2.71, -1.916], [-7.665, 9.936, -1.916], [0.0, 2.71, -1.916], [-6.387, 9.033, -1.916], [-3.832, 5.42, -1.916], [-6.387, 5.42, -1.916], [-1.278, 5.42, -1.916], [1.278, 1.807, -1.916], [-1.278, 1.807, -1.916], [-6.387, 8.13, -0.639], [-3.832, 4.517, -0.639], [-6.387, 4.517, -0.639], [-1.278, 4.517, -0.639], [-8.942, 8.13, -0.639], [-1.278, 0.903, -0.639], [-7.665, 7.227, -0.639], [-5.11, 3.613, -0.639], [-5.11, 7.227, -0.639], [-2.555, 3.613, -0.639], [0.0, 0.0, -0.639], [0.0, 3.613, -0.639], [-7.665, 6.323, 0.639], [-2.555, 6.323, 0.639], [-5.11, 6.323, 0.639], [-2.555, 2.71, 0.639], [-7.665, 9.936, 0.639], [0.0, 2.71, 0.639], [-6.387, 9.033, 0.639], [-3.832, 5.42, 0.639], [-6.387, 5.42, 0.639], [-1.278, 5.42, 0.639], [-8.942, 9.033, 0.639], [-1.278, 1.807, 0.639], [-6.387, 8.13, 1.916], [-3.832, 4.517, 1.916], [-6.387, 4.517, 1.916], [-1.278, 4.517, 1.916], [-8.942, 8.13, 1.916], [-1.278, 0.903, 1.916], [-7.665, 7.227, 1.916], [-5.11, 3.613, 1.916], [-5.11, 7.227, 1.916], [-2.555, 3.613, 1.916], [-10.22, 7.227, 1.916], [0.0, 3.613, 1.916], [-7.665, 6.323, 3.194], [-2.555, 6.323, 3.194], [-5.11, 6.323, 3.194], [-2.555, 2.71, 3.194], [-7.665, 9.936, 3.194], [0.0, 2.71, 3.194], [-6.387, 9.033, 3.194], [-3.832, 5.42, 3.194], [-6.387, 5.42, 3.194], [-1.278, 5.42, 3.194], [1.278, 1.807, 3.194], [-1.278, 1.807, 3.194], [-5.107, 7.228, 4.466], [-2.551, 3.613, 4.467], [-5.112, 3.619, 4.466], [-0.001, 3.61, 4.476], [-7.669, 7.234, 4.467], [-0.0, -0.0, 4.47], [-6.389, 4.523, 4.468], [-1.277, 4.518, 4.472], [-3.829, 4.517, 4.469], [-8.947, 8.135, 4.469], [-6.383, 8.131, 4.47], [-1.278, 0.901, 4.471], [-1.276, 5.416, 5.753], [1.276, 1.807, 5.753], [-6.39, 9.038, 5.749], [-6.391, 5.423, 5.748], [-5.113, 6.326, 5.742], [-3.834, 5.423, 5.743], [-1.276, 1.796, 5.76], [-2.554, 2.707, 5.746], [-2.555, 6.326, 5.746], [-0.004, 2.706, 5.754], [-7.666, 9.938, 5.747], [-7.665, 6.33, 5.748], [-5.112, 7.236, 7.005], [0.004, 0.011, 7.017], [-2.552, 3.612, 7.004], [-7.668, 7.241, 7.013], [-5.11, 3.632, 7.003], [-0.003, 3.605, 7.042], [-8.939, 8.139, 7.025], [-1.283, 4.513, 7.026], [1.275, 4.506, 7.035], [-3.826, 4.522, 7.017], [-6.39, 4.523, 7.018], [-6.387, 8.134, 7.021], [1.275, 1.828, 8.34], [-1.282, 5.419, 8.339], [-3.827, 5.435, 8.328], [-6.388, 9.045, 8.342], [-6.392, 5.426, 8.341], [-1.266, 1.776, 8.375], [-5.107, 6.304, 8.296], [-7.654, 9.936, 8.321], [-0.013, 2.692, 8.328], [-2.552, 2.679, 8.324], [-2.557, 6.331, 8.32], [-7.665, 6.321, 8.332], [-5.102, 7.378, 9.354], [-2.561, 3.784, 9.315], [0.013, 0.178, 9.412], [-7.667, 7.418, 9.379], [-0.011, 3.715, 9.527], [-5.11, 3.826, 9.36], [-3.833, 8.082, 9.586], [-6.383, 8.069, 9.585], [-8.926, 8.118, 9.592], [-1.318, 4.479, 9.581], [-3.818, 4.475, 9.594], [1.288, 4.425, 9.614], [-2.191, 4.878, 12.024], [1.138, 2.432, 11.82], [-5.578, 7.32, 12.048], [-1.796, 1.901, 13.024], [-8.608, 6.681, 12.982], [-5.158, 4.263, 13.082], [-0.083, 0.664, 14.198], [-3.472, 3.071, 14.276], [-6.895, 5.501, 14.24], [-7.327, 8.499, 15.329], [-3.902, 6.09, 15.42], [-0.487, 3.677, 15.375], [-0.07, 0.67, 16.589], [-6.905, 5.497, 16.606], [-3.476, 3.079, 16.641], [1.203, 2.481, 17.63], [-5.635, 7.31, 17.638], [-2.191, 4.88, 17.655], [-1.767, 1.872, 18.865], [-8.6, 6.699, 18.855], [-5.194, 4.294, 18.859], [1.202, 2.484, 19.97], [-5.629, 7.308, 19.979], [-2.197, 4.885, 19.987], [-0.494, 3.678, 21.136], [-7.329, 8.51, 21.134], [-3.914, 6.099, 21.116], [-0.082, 0.679, 22.256], [-6.905, 5.5, 22.246], [-3.476, 3.081, 22.242], [-0.499, 3.687, 23.476], [-7.34, 8.514, 23.473], [-3.908, 6.092, 23.45], [-1.779, 1.881, 24.514], [-8.616, 6.706, 24.506], [-5.184, 4.286, 24.467], [-2.2, 4.889, 25.728], [1.178, 2.485, 25.781], [-5.616, 7.301, 25.69]]}}], "notes_on_the_results": {"notes": ["the search could add or remove atoms at the chemical potentials given, as if from a reservoir, and the interface energy includes what that gained; had the two crystals been their only source, with pure elements left over, the same cells would give 3.27 J/m², or less if those elements reacted in turn"]}, "run_times": ["structure search with the learned potential PET-MAD (240 atoms): 1,061 s on 16 vCPUs (Intel Xeon).", "r²SCAN relaxation in our DFT code (240 atoms): 3,664 s on 16 vCPUs (Intel Xeon).", "r²SCAN single point in our DFT code (240 atoms): 362 s on 16 vCPUs (AMD EPYC)."]}